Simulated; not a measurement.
{"formula": "SmNbO4", "space_group": "C2/c", "property": "infrared spectrum", "method": {"name": "r²SCAN, from the harmonic vibrations at Γ and the Born charges", "program": "our DFT code", "known_error": "In our tests of r²SCAN on 200 measured infrared and Raman lines of 41 crystals, half of the frequencies were within 1.6% and nine in ten within 7%, soft ones worst, but no intensity was compared with a measurement; none of those tests used our PAW files with 4f in the core."}, "notes": ["By symmetry, the optical modes are 8Ag + 10Bg, seen in Raman spectra alone; and 7Au + 8Bu, seen in infrared spectra alone.", "Only a few kinds of bond are examined in naming a mode's motion, so it may also stretch others.", "The lines are at their harmonic, transverse frequencies. Stability away from Γ wasn't calculated. Intensities are areas, averaged over directions and for a mole of the formula as it's written. A relative one has the largest as 100, and is null where symmetry forbids the line. Brackets give the direction of the field that is absorbed. Only the main shares of the kinetic energy are given.", "The remaining notes are on the crystal's structure and ground state.", "Sm is calculated as trivalent, with its 4f electrons held in the core, so their moment and levels are left out. Its PAW file is pslibrary's, regenerated with an added f projector that was set by agreement with VASP.", "Sm's empty 4f level may really lie below the conduction band, and narrow the gap.", "The gap in r²SCAN is usually too narrow, unless a real 4f level lies inside it."], "caution": "Some of these results are doubtful; see the notes after them.", "structure": {"cell": {"a": 7.204, "b": 11.203, "c": 5.151, "beta": 131.66}, "sites": [["Sm", "4e", 0, 0.1285, 0.25], ["Nb", "4e", 0, 0.6075, 0.25], ["O", "8f", 0.1553, 0.2916, 0.6604], ["O", "8f", 0.2437, 0.4671, 0.1927]], "relaxed_in": "r²SCAN", "starting_structure": "a calculated one from the Materials Project"}, "values": {"infrared_active_lines": 15, "strongest_line_cm-1": 593, "its_intensity_km_per_mol": 1609, "total_intensity_km_per_mol": 6514, "highest_polar_longitudinal_frequency_cm-1": 839, "lines": [{"frequency_cm-1": 117, "symmetry": "Ag", "relative_intensity": null, "raman_active": true, "kinetic_energy": "Nb 49%, Sm 32%, O 19%"}, {"frequency_cm-1": 119, "symmetry": "Bg", "relative_intensity": null, "raman_active": true, "kinetic_energy": "Sm 71%, Nb 24%"}, {"frequency_cm-1": 125, "symmetry": "Bu (⊥ b)", "relative_intensity": 32, "raman_active": false, "kinetic_energy": "O 85%", "motion": "bends NbO₄ groups"}, {"frequency_cm-1": 129, "symmetry": "Bg", "relative_intensity": null, "raman_active": true, "kinetic_energy": "Sm 89%"}, {"frequency_cm-1": 161, "symmetry": "Au (∥ b)", "relative_intensity": 2, "raman_active": false, "kinetic_energy": "Nb 47%, Sm 43%"}, {"frequency_cm-1": 170, "symmetry": "Bu (⊥ b)", "relative_intensity": 13, "raman_active": false, "kinetic_energy": "O 85%"}, {"frequency_cm-1": 180, "symmetry": "Ag", "relative_intensity": null, "raman_active": true, "kinetic_energy": "Sm 66%, O 19%"}, {"frequency_cm-1": 180, "symmetry": "Bg", "relative_intensity": null, "raman_active": true, "kinetic_energy": "Nb 47%, Sm 32%, O 22%"}, {"frequency_cm-1": 188, "symmetry": "Bu (⊥ b)", "relative_intensity": 5, "raman_active": false, "kinetic_energy": "Sm 44%, Nb 42%"}, {"frequency_cm-1": 207, "symmetry": "Bu (⊥ b)", "relative_intensity": 9, "raman_active": false, "kinetic_energy": "Sm 36%, Nb 34%, O 29%"}, {"frequency_cm-1": 212, "symmetry": "Bg", "relative_intensity": null, "raman_active": true, "kinetic_energy": "Nb 60%, O 37%", "motion": "shifts NbO₄ groups"}, {"frequency_cm-1": 235, "symmetry": "Au (∥ b)", "relative_intensity": 25, "raman_active": false, "kinetic_energy": "O 90%", "motion": "bends NbO₄ groups"}, {"frequency_cm-1": 237, "symmetry": "Ag", "relative_intensity": null, "raman_active": true, "kinetic_energy": "O 96%", "motion": "turns NbO₄ groups"}, {"frequency_cm-1": 274, "symmetry": "Au (∥ b)", "relative_intensity": 0, "raman_active": false, "kinetic_energy": "O 99%", "motion": "turns NbO₄ groups"}, {"frequency_cm-1": 313, "symmetry": "Bg", "relative_intensity": null, "raman_active": true, "kinetic_energy": "O 89%", "motion": "turns NbO₄ groups"}, {"frequency_cm-1": 328, "symmetry": "Ag", "relative_intensity": null, "raman_active": true, "kinetic_energy": "O 100%", "motion": "bends NbO₄ groups"}, {"frequency_cm-1": 337, "symmetry": "Ag", "relative_intensity": null, "raman_active": true, "kinetic_energy": "O 86%", "motion": "bends NbO₄ groups"}, {"frequency_cm-1": 337, "symmetry": "Bu (⊥ b)", "relative_intensity": 18, "raman_active": false, "kinetic_energy": "O 95%", "motion": "turns NbO₄ groups"}, {"frequency_cm-1": 363, "symmetry": "Bg", "relative_intensity": null, "raman_active": true, "kinetic_energy": "O 77%, Nb 21%", "motion": "turns NbO₄ groups"}, {"frequency_cm-1": 371, "symmetry": "Bu (⊥ b)", "relative_intensity": 20, "raman_active": false, "kinetic_energy": "O 93%", "motion": "turns NbO₄ groups"}, {"frequency_cm-1": 413, "symmetry": "Bg", "relative_intensity": null, "raman_active": true, "kinetic_energy": "O 97%", "motion": "bends NbO₄ groups"}, {"frequency_cm-1": 425, "symmetry": "Bg", "relative_intensity": null, "raman_active": true, "kinetic_energy": "O 99%", "motion": "stretches Sm–O"}, {"frequency_cm-1": 441, "symmetry": "Au (∥ b)", "relative_intensity": 25, "raman_active": false, "kinetic_energy": "O 92%", "motion": "bends NbO₄ groups"}, {"frequency_cm-1": 448, "symmetry": "Ag", "relative_intensity": null, "raman_active": true, "kinetic_energy": "O 99%", "motion": "bends NbO₄ groups"}, {"frequency_cm-1": 524, "symmetry": "Au (∥ b)", "relative_intensity": 3, "raman_active": false, "kinetic_energy": "O 99%", "motion": "bends NbO₄ groups"}, {"frequency_cm-1": 593, "symmetry": "Bu (⊥ b)", "relative_intensity": 100, "raman_active": false, "kinetic_energy": "O 75%, Nb 25%", "motion": "stretches Nb–O antisymmetrically"}, {"frequency_cm-1": 632, "symmetry": "Au (∥ b)", "relative_intensity": 56, "raman_active": false, "kinetic_energy": "O 89%", "motion": "stretches Nb–O antisymmetrically"}, {"frequency_cm-1": 652, "symmetry": "Bg", "relative_intensity": null, "raman_active": true, "kinetic_energy": "O 88%", "motion": "stretches Nb–O antisymmetrically"}, {"frequency_cm-1": 659, "symmetry": "Bu (⊥ b)", "relative_intensity": 92, "raman_active": false, "kinetic_energy": "O 82%, Nb 18%", "motion": "stretches Nb–O antisymmetrically"}, {"frequency_cm-1": 680, "symmetry": "Ag", "relative_intensity": null, "raman_active": true, "kinetic_energy": "O 85%", "motion": "stretches Nb–O antisymmetrically"}, {"frequency_cm-1": 692, "symmetry": "Bg", "relative_intensity": null, "raman_active": true, "kinetic_energy": "O 84%, Nb 16%", "motion": "stretches Nb–O antisymmetrically"}, {"frequency_cm-1": 791, "symmetry": "Au (∥ b)", "relative_intensity": 6, "raman_active": false, "kinetic_energy": "O 99%", "motion": "stretches Nb–O symmetrically"}, {"frequency_cm-1": 810, "symmetry": "Ag", "relative_intensity": null, "raman_active": true, "kinetic_energy": "O 96%", "motion": "stretches Nb–O"}]}, "ground_state": {"method": "r²SCAN", "program": "our DFT code", "energy_above_hull_meV_per_atom": 0, "magnetic_order_without_4f_moments": "none"}, "notes_on_the_results": {"notes": ["The second strongest line, at 659 cm⁻¹, is 92% as strong as the strongest, so a small error could make them change places.", "The Born charges, as means over directions and each element's atoms, are 4.37 for Sm, 5.38 for Nb and −2.44 for O. A line's dipole needn't follow from the mean Born charges, since their principal values run from −4.11 to −1.27 for O."]}, "run_times": {"this_property": ["Our DFT code, r²SCAN DFPT Γ-point phonons, permittivity and Born charges with their ground state (12 atoms, 60 k-points, 72-point k-mesh for the field's response in a reduced basis, 192-point k-mesh for the sum of the electric susceptibility): 1.7 min on 16 vCPUs (AMD EPYC)."]}}